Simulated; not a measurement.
{"title": "A matched pair for the selective deposition of HfO₂: HfCp(NMe₂)₃, with NMe₃ as the inhibitor, on W(110) and on SiO₂", "precursor": "HfCp(NMe₂)₃ [(cyclopentadienyl)tris(dimethylamido)hafnium]", "inhibitor": "NMe₃ [trimethylamine]", "co-reactant": "H₂O [water]", "series": ["Selective deposition: HfCp(NMe₂)₃ [(cyclopentadienyl)tris(dimethylamido)hafnium], after each inhibitor, on two surfaces. The first is bare W(110), and the second is amorphous SiO₂ with 4.1 OH per nm²"], "method": "Plane-wave PAW DFT, on periodic slabs. Learned potentials quenched any glass and proposed the poses and paths, and r²SCAN+rVV10 refined the lowest, so it gives the structures, bond lengths and charges. The other functionals' energies are single points on those structures, with hybrids only where the slab has a gap. A lower pose or path may exist, and only a few sorts of first reaction were searched. On a layer those were up to three sorts at what is left of the surface, and one attack on the inhibitor.", "known_errors": "Such calculations failed our test of whether they predict a measured selectivity. A kinetic rule, which we fixed beforehand, turned their energies into a call of growth on one surface, on the other, or with no selectivity. It was right for 22 of 50 published cases (44%), where always saying “no selectivity” is right for 25. Of the 25 selective cases it got 6 and had 3 backwards, and it called 9 of the other 25 selective. Where all the functionals agreed it was right for 19 of 38. On 24 further cases it got 11, as does that same guess. This tests the slabs, the energies and that rule together, and says nothing of any one energy's accuracy. The simpler comparisons of rates that are given here weren't tested themselves, and neither they nor the methods' agreement should be read as a forecast of whether or where a film grows. Each surface is one small, ideal patch, which is taken to stay as it is. A rate is that of the most reactive site that was found, however scarce, so a face with few such sites can seem as reactive as one with many. Steps, grain boundaries, dirt, later reactions, the precursor's decomposition in the gas and the growth of nuclei are left out, so a ratio of first steps' rates isn't a film's selectivity. This method's transition states missed our check against measurements: r²SCAN+rVV10 put 18 of 19, mostly of small molecules on silicon and metals, lower against the gas than experiments do, and was off by 0.38 eV on average (76% of their mean size, or 3.7 decades in a rate at 250 °C), and rev-vdW-DF2 by 0.30 eV (59%). A second check judged r²SCAN+rVV10's mean errors by pass marks that we fixed beforehand. Its measurements are mostly of small molecules, and its desorptions mostly of weakly bound ones, near 200 K. The 55 free-energy barriers to desorption from metals were 22% off, mostly too high, which passes, but is no better than guessing one value for all (rev-vdW-DF2 was 30% off, mostly too low, and misses). Without Au and Ag r²SCAN+rVV10's error is 32%, which would miss. The 31 on bare oxides and graphite were 18% off, which passes (rev-vdW-DF2 was 29% off, and misses). The 20 prefactors of desorption were 1.5 decades off, mostly too high, which only just passes, but is no better than guessing one value for all. The 16 free-energy barriers to a first reaction on metals were 26% off, mostly too low, which misses (rev-vdW-DF2 was 26% off, mostly too low, and misses). The 14 free-energy barriers to a layer's decomposition on metals were 51% off, mostly too high, which misses, and is no better than guessing one value for all (rev-vdW-DF2 was 50% off, and misses). The worst was four times too high, in a perfect layer that left its fragments no free site, and 3 more layers gave no value. The 10 chances that a precursor reacts at a collision were 4.2 decades off, too high in 8, which misses, and is no better than guessing one value for all (rev-vdW-DF2 was 4.0 decades off, too high in 8, and misses). About half of those references are our estimates from the dose that saturates a face, whereas the calculation is for its best site. The 12 chances that H₂ or CH₄ reacts at a collision with a metal were 1.6 decades off, too high in 12, which passes (rev-vdW-DF2 was 1.0 decades off, too high in 10, and passes). The 43 full layers' densities were 27% off, which misses. On metals the outcome was right for 42 of 43 molecules that react on heating, and 18 of 27 that leave whole, which misses. Another 5 of its slowest cases hadn't ended. No rate was checked for a precursor of Mo, Ru or Hf, on a native oxide, or for any precursor on a layer. The SiO₂ slab isn't in its lowest form. The values here count from the slab as it was prepared, unless they say otherwise.", "definitions": "Energies are electronic ones, in eV, with no zero-point term. A binding energy, a top and a reaction energy count from the surface and the molecule apart, and are negative where they lie lower. A reaction's top is its highest saddle, or what stands in for one, and its products may lie higher still. Its barrier is that top above the whole molecule's bound state, as it's given. No barrier was searched between that state and the gas or a path's start, so the desorption barrier is taken as the binding's size. A reaction's values are those of the site where its path was followed, and its product may lie lower at another. A table of the fastest reaction's rates takes each method's own fastest at each temperature. But on a layer each reaction's way in from the gas was followed too, and gives the top where it's the harder step. A layer's loss counts from the intact layer, with any co-reactant apart. It's that of one of the better-held molecules, so a weaker one may go sooner, and the last ones later. A method that has no value for it is given r²SCAN+rVV10's in the fates. Those and the uptakes are a freshly dosed layer's, before any co-reactant. A star marks what is bound to the surface, and ·H a molecule or ligand that has taken up a hydrogen.", "rates": {"about": "Rates are by transition-state theory, from each named method's energies on r²SCAN+rVV10's structures, with a value for each temperature. The spread is the range of the methods' logarithms. rev-vdW-DF2 and optB88-vdW are close kin, so their agreement shows little. Gases are ideal, with their translation, rigid rotation, symmetry number and spin. Calculated vibrations are r²SCAN+rVV10's harmonic ones, of the whole molecule and of the surface's light atoms that it engages. A small imaginary one counts as real, and any under 50 cm⁻¹ is raised to that. Estimated vibrations come from a rule of ours, which turns a gas's rigid motions into soft vibrations and is fitted to calculated ones, so their prefactors are only typical ones. On 919 calculated states, most of them outside that fit, it misses the free energy's thermal part by 12% on average (about 13-fold in a rate at 280 °C), and by far more with bulky ligands, so it's shifted to match a like calculated state where there is one. For a bulky precursor that is bonded or reacting on an insulator's layer, that shift instead comes from fits of ours to how tightly its structure is held, made on about 4,000 calculated states. With each face left out in turn, they miss those states' thermal part by 5% on average (about threefold in a rate at 250 °C). They're less sure in the most crowded states, and at a top that is no saddle. On a conductor's layer the same fits are used, and are less sure, since they were made on insulators. They're corrected there by half of their mean miss on the clean face, for that precursor or else for others. Every site is taken to cover 0.2 nm², to match the calculated one, to ignore its neighbours and to trap each molecule that strikes it while it's empty. Desorption follows from that by detailed balance. “At once” marks a constant over kT/h, about 10¹³ s⁻¹, where this theory fails and no spread is given. A reaction's rate is how fast an unreacted site is converted for good, if that were its only reaction. A product can fall back until its by-product leaves, or until a further step uses it up, which is assumed to take a second. Only the time that a site spends unreacted is counted, so a rate can exceed that step's. A layer's group that leaves as a molecule counts as lost only once it's in the gas. An H atom that splits off an arriving molecule on a metal is assumed not to return. The rate includes the wait for a molecule, so it can't exceed the collisions, and methods that all reach that limit may still differ on the barrier. Tunnelling, other conformers and a weakly bound molecule's free gliding are left out, so the spread isn't the whole error. These are single steps on an ideal face, and not rates of growth.", "celsius": [150, 250, 350], "pressures_Pa": {"precursor": 10, "inhibitor": 100, "co-reactant": 100}}, "surfaces": {"W(110)": {"is": "bare W(110)", "work_function_eV": {"r²SCAN+rVV10": 4.99}}, "SiO₂": {"is": "amorphous SiO₂ with 4.1 OH per nm²", "note": "This is one patch of 1.5 nm² of one glass, whose sites differ from each other and from other patches'. It has strained small rings, and hollows about 5 Å deep.", "slab's_band_edges_from_the_vacuum_eV": {"r²SCAN+rVV10": {"highest_filled": -8.15, "lowest_empty": -1.93}, "HSE06-D3(BJ)": {"highest_filled": -9.09, "lowest_empty": -1.75}}}}, "precursor_on_the_clean_surfaces": {"W(110)": {"cell": "1.13 nm², 64 atoms before the gas, 3×3 k-points and 510 eV", "doubts": ["Some of these results are doubtful; see the notes after them."], "whole_molecule": {"held_by": "3 bonds between its Hf and the face's W, 7 bonds between its C and the face's W and 2 bonds between its N and the face's W", "shortest_distances_Å": {"its Hf to the face's W": 2.91, "its C to the face's W": 2.22, "its N to the face's W": 2.3}, "its_most_stretched_bond": "Hf–C, by 90%", "bader_charge_of_the_bound_molecule_e": -1.34, "binding_energy_eV": {"r²SCAN+rVV10": -4.46, "rev-vdW-DF2": -3.85, "optB88-vdW": -3.6, "spread": "0.86 eV (19%)"}, "vibrations": "calculated", "desorption": {"log10_prefactor_per_second_at_250_C": 22.3}}, "fastest_reaction_by_r²SCAN+rVV10_at_250_C": {"equation": "HfCp(NMe₂)₃ → C₁₁H₂₂HfN₃* + H*, by C–H scission", "doubts": ["Its top is the highest structure on the lowest way through all that DFT's search calculated, and may be no true saddle.", "Some of these results are doubtful; see the notes after them."], "sort": "scission of one of its C–H bonds", "lengths_at_its_top_Å": {"C–H, parting": 1.48}, "bader_charge_of_the_gas's_atoms_at_its_end_e": -2.16, "barrier_eV": {"r²SCAN+rVV10": 0.51, "rev-vdW-DF2": 0.52, "optB88-vdW": 0.62, "spread": "0.11 eV (22%)"}, "vibrations": "calculated", "log10_prefactor_per_second_at_250_C": 12.9, "notes_on_the_results": {"doubts": ["An approximate top stands in for its transition state, so its rate is rough.", "On its path the molecule comes near its periodic image, so the values include that contact."]}}, "other_reactions": [{"equation": "HfCp(NMe₂)₃ → Hf(C₅H₅)(NMe₂)₂* + NMe₂*", "doubts": ["Some of these results are doubtful; see the notes after them."], "notes_on_the_results": {"doubts": ["On its path the molecule comes near its periodic image, so the values include that contact.", "Its reaction energy is that of a lower form of the product, to which no way was calculated."]}}, {"equation": "HfCp(NMe₂)₃ → Hf(NMe₂)₃* + C₅H₅*", "no_result": "DFT followed it, but its top, its product or its rate was unsound, so its values are left out. As calculated it wasn't clearly faster than those that are given, though it might be."}], "notes_on_the_results": {"doubts": ["The bound molecule comes within 2.2 Å of its periodic image, so its energy includes that contact.", "The bound molecule has a bond far longer than in the gas (Hf–C, by 90%), so it's only loosely called whole. Its binding, and the barriers that count from it, are those of a molecule that has already opened or partly come apart."]}}, "SiO₂": {"cell": "1.45 nm², 101 atoms before the gas, 1×1 k-points and 540 eV", "doubts": ["Some of these results are doubtful; see the notes after them."], "whole_molecule": {"held_by": "1 hydrogen bond between its N and the face's H", "shortest_distances_Å": {"its N to the face's H": 1.6}, "its_most_stretched_bond": "Hf–N, by 5%", "bader_charge_of_the_bound_molecule_e": 0.15, "binding_energy_eV": {"r²SCAN+rVV10": -1.3, "rev-vdW-DF2": -1.15, "optB88-vdW": -1.51, "HSE06-D3(BJ)": -1.37, "ωB97M-V": -1.32, "spread": "0.36 eV (28%)"}, "vibrations": "calculated", "desorption": {"log10_prefactor_per_second_at_250_C": 20.6}}, "fastest_reaction_by_r²SCAN+rVV10_at_250_C": {"equation": "O–H* + HfCp(NMe₂)₃ → O–Hf(C₅H₅)(NMe₂)₂* + HNMe₂", "sort": "exchange of its NMe₂ with the face's O–H", "lengths_at_its_top_Å": {"O–H, parting": 1.85, "H–N, forming": 1.02, "Hf–O, forming": 2.92}, "barrier_eV": "Its top lies below the bound state that is given.", "reaction_energy_with_the_by_product_in_the_gas_eV": {"r²SCAN+rVV10": -1.74, "rev-vdW-DF2": -1.66, "optB88-vdW": -1.95, "HSE06-D3(BJ)": -1.9, "ωB97M-V": -1.85, "spread": "0.29 eV (17%)"}, "desorption_barrier_of_the_by_product_eV": {"r²SCAN+rVV10": 0.58, "rev-vdW-DF2": 0.46, "optB88-vdW": 0.57, "HSE06-D3(BJ)": 0.44, "ωB97M-V": 0.62, "spread": "0.18 eV (31%)"}, "vibrations": "calculated"}, "other_reactions": [{"equation": "O–H* + HfCp(NMe₂)₃ → O–Hf(NMe₂)₃* + CpH", "doubts": ["Some of these results are doubtful; see the notes after them."], "r²SCAN+rVV10": {"reaction_energy_with_the_by_product_in_the_gas_eV": -0.67}, "notes_on_the_results": {"doubts": ["Another proposed path, which might be lower, came to nothing in DFT."]}}], "notes_on_the_results": {"doubts": ["One of its paths starts from a minimum at about -1.8 eV in r²SCAN+rVV10, which lies below the bound molecule but wasn't counted as whole. A molecule that settles there is held more firmly, and may face higher barriers, than is given."]}}}, "inhibitor_on_the_clean_surfaces": {"W(110)": {"cell": "1.13 nm², 64 atoms before the gas, 3×3 k-points and 510 eV", "whole_molecule": {"held_by": "1 bond between its N and the face's W", "shortest_distances_Å": {"its N to the face's W": 2.39}, "bader_charge_of_the_bound_molecule_e": 0.0, "binding_energy_eV": {"r²SCAN+rVV10": -1.43, "rev-vdW-DF2": -1.23, "optB88-vdW": -1.27, "spread": "0.20 eV (14%)"}, "vibrations": "calculated", "desorption": {"log10_prefactor_per_second_at_250_C": 17.0}}, "fastest_reaction_by_r²SCAN+rVV10_at_250_C": {"doubts": ["Some of these results are doubtful; see the notes after them."], "sort": "scission of one of its C–H bonds", "lengths_at_its_top_Å": {"C–H, parting": 1.46}, "bader_charge_of_the_gas's_atoms_at_its_end_e": -0.98, "barrier_eV": {"r²SCAN+rVV10": 0.56, "rev-vdW-DF2": 0.57, "optB88-vdW": 0.66, "spread": "0.10 eV (18%)"}, "top_eV": {"r²SCAN+rVV10": -0.86, "rev-vdW-DF2": -0.66, "optB88-vdW": -0.6, "spread": "0.26 eV (30%)"}, "reaction_energy_eV": {"r²SCAN+rVV10": -2.44, "rev-vdW-DF2": -2.02, "optB88-vdW": -1.91, "spread": "0.53 eV (22%)"}, "vibrations": "calculated", "log10_prefactor_per_second_at_250_C": 12.5, "notes_on_the_results": {"doubts": ["Its reaction energy is that of a lower form of the product, to which no way was calculated."]}}}}, "inhibitor_layers": {"SiO₂": {"no_layer": "No layer was built, since by r²SCAN+rVV10 the whole molecule leaves within a second even at 100 °C, and no reaction that was found would leave a lasting product within an hour at 1 kPa and up to 400 °C."}}, "precursor_on_a_full_layer": {"W(110)": {"cell": "1.48 nm², with 144 atoms in the slab and its layer, 2×2 k-points and a cutoff of 510 eV", "not_searched": ["The clean face's reaction HfCp(NMe₂)₃ → Hf(NMe₂)₃* + C₅H₅* wasn't searched here."], "whole_molecule": {"held_by": "no bond or hydrogen bond, going by distances", "shortest_distances_Å": {"its Hf to an inhibitor's H": 3.38}, "height_of_its_Hf_above_the_undisturbed_layer's_highest_heavy_atom_Å": 3.6, "bader_charge_of_the_bound_molecule_e": -0.02, "binding_energy_eV": {"r²SCAN+rVV10": -0.77, "rev-vdW-DF2": -0.63, "optB88-vdW": -0.87, "spread": "0.24 eV (31%)"}, "vibrations": "estimated", "desorption": {"log10_prefactor_per_second_at_250_C": 19.1}}, "fastest_reaction_by_r²SCAN+rVV10_at_250_C": {"equation": "HfCp(NMe₂)₃ → C₁₁H₂₂HfN₃* + H*, by C–H scission", "doubts": ["Some of these results are doubtful; see the notes after them."], "sort": "scission of one of its C–H bonds", "lengths_at_its_top_Å": {"C–H, parting": 1.67}, "barrier_eV": {"r²SCAN+rVV10": 1.67, "rev-vdW-DF2": 1.73, "optB88-vdW": 1.71, "spread": "0.06 eV (4%)"}, "top_eV": {"r²SCAN+rVV10": 0.9, "rev-vdW-DF2": 1.1, "optB88-vdW": 0.84, "spread": "0.26 eV (29%)"}, "reaction_energy_eV": {"r²SCAN+rVV10": 0.59, "rev-vdW-DF2": 0.79, "optB88-vdW": 0.48, "spread": "0.31 eV (53%)"}, "vibrations": "estimated", "log10_prefactor_per_second_at_250_C": 11.7, "notes_on_the_results": {"doubts": ["By r²SCAN+rVV10 at 250 °C its H could return within a second, so its rate holds only if that H is carried off.", "Its product has a HfC₁₁H₂₂N₃ with no bond to the face or the layer. Whether that would stay wasn't calculated.", "The search moved inhibitors by up to 1.9 Å across the face, and the energies include that. No barrier to those moves was calculated, so the layer may block more than this shows."]}}}}, "precursor_on_a_layer_with_one_molecule_missing": {"W(110)": {"cell": "1.48 nm², with 132 atoms in the slab and its layer, 2×2 k-points and a cutoff of 510 eV", "not_searched": ["The clean face's reaction HfCp(NMe₂)₃ → Hf(NMe₂)₃* + C₅H₅* wasn't searched here."], "whole_molecule": {"held_by": "no bond or hydrogen bond, going by distances", "shortest_distances_Å": {"its H to the face's W": 3.02}, "height_of_its_Hf_above_the_undisturbed_layer's_highest_heavy_atom_Å": 2.7, "bader_charge_of_the_bound_molecule_e": -0.06, "binding_energy_eV": {"r²SCAN+rVV10": -1.08, "rev-vdW-DF2": -0.92, "optB88-vdW": -1.22, "spread": "0.30 eV (28%)"}, "vibrations": "estimated", "desorption": {"log10_prefactor_per_second_at_250_C": 19.1}}, "fastest_reaction_by_r²SCAN+rVV10_at_250_C": {"equation": "HfCp(NMe₂)₃ → C₁₁H₂₂HfN₃* + H*, by C–H scission", "doubts": ["Some of these results are doubtful; see the notes after them."], "sort": "scission of one of its C–H bonds", "lengths_at_its_top_Å": {"C–H, parting": 1.49}, "barrier_eV": {"r²SCAN+rVV10": 0.92, "rev-vdW-DF2": 0.98, "optB88-vdW": 1.08, "spread": "0.16 eV (17%)"}, "top_eV": {"r²SCAN+rVV10": -0.15, "rev-vdW-DF2": 0.06, "optB88-vdW": -0.14, "spread": "0.21 eV (140%)"}, "reaction_energy_eV": {"r²SCAN+rVV10": -0.87, "rev-vdW-DF2": -0.56, "optB88-vdW": -0.8, "spread": "0.31 eV (36%)"}, "vibrations": "estimated", "log10_prefactor_per_second_at_250_C": 12.2, "notes_on_the_results": {"doubts": ["By r²SCAN+rVV10 at 250 °C its H could return within a second, so its rate holds only if that H is carried off."]}}, "other_reactions": [{"equation": "[C₃H₈N]* + HfCp(NMe₂)₃ → NMe₂* + [C₃H₈N]Hf(C₅H₅)(NMe₂)₂*, where the inhibitor's group is in square brackets", "doubts": ["Some of these results are doubtful; see the notes after them."], "r²SCAN+rVV10": {"reaction_energy_eV": 0.12}, "notes_on_the_results": {"doubts": ["Its product is a neutral HfC₁₂H₂₅N₃ with no bond to the face or the layer, which could desorb. That wasn't calculated, so its rate isn't that of anything's staying, and leaves out any escape before that product falls back."]}}]}}, "comparison": {"about": "These are calculated steps on ideal slabs, and no forecast of whether or where a film grows, even where the methods agree. A rule that we built on such steps called 22 of 50 published cases of selective deposition rightly (44%), where always saying “no selectivity” gets 25. What follows comes from the same states as the rates above. The precursor's uptake is how often an empty site gains it for at least a second. Where the bound molecule stays that long, every collision is assumed to count, less any that a calculated saddle before that state turns back. Otherwise it's the collisions times the chance of its likeliest reaction that leaves its central atom there. It has a range where a product can fall back or carry that atom off, or where the whole molecule, if it ignored its neighbours, would fill most sites but leaves within a second, as the further step that uses that state up takes a second or no time. Where r²SCAN+rVV10 has a by-product leave within that second, its calculated exit is the further step, and gives no range. By our own criterion the inhibitor stays where a lone molecule takes the layer's form within 100 s at 100 Pa, and then can't return to the gas within a second. A form that loses an H to a metal, or an acidic one to a bare metallic nitride's N or a metal's adsorbed O (whose hop to the metal is assumed), stays instead unless it's over 0.2 eV uphill in free energy, with that H adsorbed or gone as H₂ at 0.1 Pa, and always where we lack the H's energy. The layer is then taken to be complete, unless heat removes one of its molecules, or takes one over the top of a scission on a metal (other than a β hydrogen's), within a second, which may only thin it, and the precursor then has no rate. Nor has it where a form that wouldn't last crosses such a top, or loses one of two fragments other than H, sooner than it returns to the gas. Otherwise, where no form stays the surface is taken to be clean, though a few molecules may still break there, and where only another form does, whose layer wasn't calculated, the precursor has no rate. A layer is full by our own cut-off on what a further molecule gains, and a missing molecule's site is as it was before the inhibitor came. Further bonds, cross-links and reactions of a molecule's leftover ligands are left out, and only a few sorts of loss were searched. A form that has given off a by-product is assumed not to return, though on a hydroxylated oxide it might, by taking a neighbouring OH's proton.", "the_inhibitor's_fate": {"W(110)": {"note": "These leave out its decomposition, which has no calculated rate.", "r²SCAN+rVV10": ["stays unless it decomposes", "stays unless it decomposes", "stays but may not fill its layer"], "rev-vdW-DF2": ["stays but may not fill its layer", "stays but may not fill its layer", "stays but may not fill its layer"], "optB88-vdW": ["stays but may not fill its layer", "stays but may not fill its layer", "stays but may not fill its layer"]}, "SiO₂": {"r²SCAN+rVV10": ["doesn't stay", "doesn't stay", "doesn't stay"], "rev-vdW-DF2": ["doesn't stay", "doesn't stay", "doesn't stay"], "optB88-vdW": ["doesn't stay", "doesn't stay", "doesn't stay"], "HSE06-D3(BJ)": ["doesn't stay", "doesn't stay", "doesn't stay"], "ωB97M-V": ["doesn't stay", "doesn't stay", "doesn't stay"]}}, "log10_of_the_precursor's_uptake_on_W(110)_over_that_on_SiO₂": {"without the inhibitor": {"r²SCAN+rVV10": [0.0, 0.0, 0.0], "rev-vdW-DF2": [0.0, 0.0, 0.0], "optB88-vdW": [0.0, 0.0, 0.0], "spread": [0.0, 0.0, 0.0]}}, "at_250_C": {"the inhibitor": "By r²SCAN+rVV10, on W(110) the inhibitor stays unless it decomposes, and on SiO₂ it doesn't stay. On W(110) H₂O may remove the layer quickly, but that step has no sound rate. On W(110) no rate is given for the layer's loss by heat.", "without the inhibitor": "By r²SCAN+rVV10, on W(110) the precursor binds by 4.5 eV and stays, and is assumed to be taken up at every collision, which is an upper limit, as any barrier on its way in is left out. On W(110) its bound state already has a bond far longer than in the gas, and so is partly reacted. On SiO₂ the precursor is taken up by reacting (O–H* + HfCp(NMe₂)₃ → O–Hf(C₅H₅)(NMe₂)₂* + HNMe₂), at about 10^4 s⁻¹. Its calculated uptake is within tenfold on the two by all 3 methods. It's over 1 s⁻¹ on both by all 3 methods."}}, "run_times": {"about": "Measured hours of all the calculations that this pair draws on, most of which other records share. A card is a GPU.", "programs": ["dft", "dft", "PET-MAD-S 1.6.0", "dft-python", "simple-dftd3 1.7"], "r²SCAN+rVV10": {"core_hours": 1770.86, "card_hours": 0.39}, "rev-vdW-DF2": {"core_hours": 145.43}, "optB88-vdW": {"core_hours": 148.41}, "HSE06-D3(BJ)": {"core_hours": 3.31, "card_hours": 0.09}, "ωB97M-V": {"core_hours": 18.76, "card_hours": 0.18}, "searches, and other runs": {"core_hours": 397.08, "card_hours": 0.18}}}